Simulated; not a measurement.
{"material": "NiAs on GaAs(110)", "family": "semiconductors under one contact", "design": {"semiconductor": "GaAs", "face": "(110)", "contact": "NiAs"}, "name": "NiAs on GaAs(110)", "semiconductor": "GaAs", "semiconductor_face": "(110)", "contact": "NiAs", "contact_structure": "NiAs type", "contact_space_group": "P6_3/mmc", "spin": "none, so any magnetic order is left out", "terminating_element": null, "segregated_element": null, "method": "Periodic cells of alternating semiconductor and contact, each with two interfaces and its own orientation of the contact, which takes the strain. The learned potential PET-MAD chose each cell's endings and arrangement. Our DFT code then relaxed all but the semiconductor's middle in r²SCAN (PAW, 480 eV). A barrier joins r²SCAN's Fermi level to the bulk's HSE06 band edges through the electrostatic potential in that middle, with spin–orbit coupling in the valence edge. It and the interface energy are means of the cell's two interfaces. The interface energy is against the bulk semiconductor and the strained contact, whose strain energy is the learned potential's, at the chemical potentials given, which are in the middle of any range that is left free, and against the pure element for any added atoms. That with no reservoir has each cell at the potentials that favour it least, of those that the two crystals allow. A relaxation has settled once its forces are under 0.12 eV/Å and the next step promises under 0.03 eV, or once they are under 0.35 eV/Å and two steps have gained under 0.03 eV.", "check_against_measurements": {"summary": "The calculated electron barriers were compared with 84 published values, for cleanly laid metals and a few silicides on 16 semiconductors, and their difference between two semiconductors under one contact was 0.42 eV off (root mean square), or 0.38 eV without two partly finished cases. Diamond, SiC, GaN and ZnO were then set aside, as their barriers had been 0.6 to 1.2 eV off in separate checks of changing the contact, and on the other eleven it was 0.30 eV off, against 0.58 eV for predicting none, with barriers that were 0.16 eV too low on average, and nearly 0.4 eV on ZnS, ZnTe and CdTe. The difference between two contacts on one III–V crystal was worse than predicting none, and so was that between two nitrides or other such compounds on Si or Ge. On Ge, counting a later comparison, six of the seven contacts that were calculated under 0.35 eV measure 0.49 to 0.60. The ordered alloys, InAs, GaSb, AlSb, AlP, BP, BAs, BeTe, CdSe, the polar faces of CdS, compound contacts on any of these but Si and Ge, hole barriers, interface energies and the effect of changing the face are unchecked.", "properties": {"electron barrier": {"bar": "missed, with an error in a change of 0.42 eV, against a bar of 0.40 and 1.50 for predicting no change, once two partly finished cases are counted", "least_change_taken_as_resolved": "0.45 eV"}}, "failed": {"a barrier's change between two contacts on one III–V crystal": "an error in a change of 0.22 eV, against a bar of 0.40 and 0.17 for predicting no change", "a barrier's change between two nitrides or other such compounds on Si or Ge": "an error in a change of 0.36 eV, against a bar of 0.40 and 0.26 for predicting no change"}}, "notes": ["with one cell, the barrier is that of the arrangement found, and another search could give a different one", "arsenic's chemical potential is against its layers as r²SCAN relaxed them, which lie much further apart than in grey arsenic", "every interface is clean and at 0 K; the search lets the outer 3 to 4 Å of each crystal mix, which for a reactive metal can take up most or all of the contact, as that may be only 11 Å thick", "the search is short and can miss the lowest arrangement, and the barriers have no image lowering or band bending", "the k-mesh is shifted to leave out the zone's centre, so states at a band's very edge aren't sampled; a negative barrier means that the Fermi level lies in the band, and its size is rough", "VASP supplied the band edges' small steps from the k-mesh to the true extrema, and the spin–orbit shift"], "electron_barrier_eV": 0.61, "hole_barrier_eV": 0.61, "hse06_band_gap_eV": 1.23, "interface_energy_J_per_m2": 0.94, "interface_energy_with_no_reservoir_J_per_m2": 1.22, "values_are": "means over the cells", "cells_without_a_result": 0, "barrier_standard_error_eV": 0.14, "barrier_standard_error_is": "from the 0.14 eV by which such a contact's cells usually scatter", "chemical_potentials_against_the_elements_eV": {"Ga": -0.61, "As": -0.29, "Ni": -0.29}, "cells": [{"contact_face": "(10-10)", "contact_strains_percent": [-2.1, -3.6], "area_angstrom2": 68.2, "formula": "As71Ga39Ni40", "electron_barrier_eV": 0.61, "hole_barrier_eV": 0.61, "interface_energy_J_per_m2": 0.94, "k_mesh": [4, 4, 1], "largest_force_eV_per_angstrom": 0.069, "relaxation_settled": true, "thickest_mixed_layer_angstrom": 0.0, "contact_atoms": 72, "contact_atoms_over_3.6_angstrom_from_the_semiconductors": 44, "structure_from_the_learned_potential": {"lattice_angstrom": [[4.01, 5.671, 0.0], [-8.019, 5.671, 0.0], [-2.005, 4.247, 40.132]], "species": ["Ni", "Ni", "Ni", "Ni", "Ni", "Ni", "Ni", "Ni", "As", "As", "As", "As", "As", "As", "As", "As", "Ni", "Ni", "Ni", "Ni", "Ni", "Ni", "Ni", "Ni", "Ga", "Ga", "As", "As", "Ga", "As", "As", "As", "Ga", "Ga", "As", "Ga", "Ga", "Ga", "As", "Ga", "As", "As", "Ga", "As", "Ga", "As", "Ga", "As", "Ga", "As", "Ga", "As", "Ga", "As", "Ga", "As", "Ga", "As", "Ga", "As", "Ga", "As", "Ga", "As", "Ga", "As", "Ga", "As", "Ga", "As", "Ga", "As", "Ga", "As", "Ga", "As", "Ga", "As", "Ga", "As", "Ga", "As", "Ga", "As", "As", "As", "Ga", "As", "Ga", "Ga", "Ga", "As", "Ga", "Ga", "As", "As", "As", "Ga", "As", "As", "Ga", "Ga", "Ni", "Ni", "Ni", "Ni", "Ni", "Ni", "Ni", "Ni", "As", "As", "As", "As", "As", "As", "As", "As", "Ni", "Ni", "Ni", "Ni", "Ni", "Ni", "Ni", "Ni", "As", "As", "As", "As", "As", "As", "As", "As", "Ni", "Ni", "Ni", "Ni", "Ni", "Ni", "Ni", "Ni", "As", "As", "As", "As", "As", "As", "As", "As"], "cartesian_positions_angstrom": [[-5.982, 5.526, -16.955], [2.033, 4.09, -16.938], [-1.953, 2.653, -16.871], [-3.982, 8.373, -16.896], [-1.999, 6.968, -16.868], [0.051, 1.252, -16.873], [-3.964, 4.096, -16.747], [0.025, 5.556, -16.679], [-4.069, 6.275, -15.792], [0.094, 3.357, -15.788], [2.142, 6.132, -15.756], [-2.039, 9.151, -15.748], [-4.911, 9.004, -14.758], [-2.783, 3.248, -14.711], [-1.196, 6.418, -14.684], [-7.078, 6.299, -14.696], [0.92, 6.746, -13.879], [-3.099, 5.396, -13.857], [-0.891, 4.26, -13.852], [-0.84, 8.559, -13.779], [0.969, 2.724, -13.659], [-5.005, 6.893, -13.664], [-2.866, 9.866, -13.61], [2.963, 5.449, -13.576], [-2.81, 7.607, -12.604], [-1.195, 2.065, -12.621], [0.881, 4.81, -12.443], [-4.831, 4.84, -12.412], [-5.699, 8.15, -11.758], [-4.125, 10.046, -11.71], [-2.069, 6.945, -10.264], [-1.917, 1.641, -10.132], [0.152, 5.773, -10.175], [-4.094, 5.514, -10.03], [-5.994, 7.036, -9.703], [-4.051, 11.471, -9.768], [-2.023, 8.38, -8.136], [-1.959, 2.883, -8.029], [0.017, 4.354, -8.099], [-6.034, 8.61, -7.893], [-4.037, 4.154, -8.024], [-3.986, 9.883, -7.952], [-4.01, 5.671, -6.015], [-2.005, 7.088, -6.015], [0.0, 0.0, -6.015], [-6.015, 7.088, -6.015], [0.0, 5.671, -6.015], [-2.005, 1.418, -6.015], [-2.005, 8.506, -4.01], [-4.01, 4.253, -4.01], [2.005, 2.835, -4.01], [-4.01, 9.924, -4.01], [-2.005, 2.835, -4.01], [0.0, 4.253, -4.01], [-4.01, 5.671, -2.005], [-2.005, 7.088, -2.005], [0.0, 0.0, -2.005], [-6.015, 7.088, -2.005], [0.0, 5.671, -2.005], [-2.005, 1.418, -2.005], [-2.005, 8.506, 0.0], [-4.01, 4.253, 0.0], [2.005, 2.835, 0.0], [-4.01, 9.924, 0.0], [-2.005, 2.835, 0.0], [0.0, 4.253, 0.0], [-4.01, 5.671, 2.005], [-2.005, 7.088, 2.005], [0.0, 0.0, 2.005], [-6.015, 7.088, 2.005], [0.0, 5.671, 2.005], [-2.005, 1.418, 2.005], [-2.005, 8.506, 4.01], [-4.01, 4.253, 4.01], [2.005, 2.835, 4.01], [-4.01, 9.924, 4.01], [-2.005, 2.835, 4.01], [0.0, 4.253, 4.01], [-4.01, 5.671, 6.015], [-2.005, 7.088, 6.015], [0.0, 0.0, 6.015], [-6.015, 7.088, 6.015], [0.0, 5.671, 6.015], [-2.005, 1.418, 6.015], [-3.99, 4.214, 7.951], [-0.03, 4.155, 8.022], [-2.027, 8.61, 7.893], [-3.997, 10.022, 8.097], [-5.973, 8.552, 8.028], [-2.026, 2.712, 8.134], [-4.056, 5.803, 9.767], [-1.988, 7.035, 9.704], [-0.085, 5.516, 10.029], [-3.864, 11.439, 10.174], [-5.934, 7.31, 10.134], [1.937, 6.947, 10.266], [-4.126, 4.374, 11.707], [-1.691, 8.15, 11.756], [-0.822, 4.839, 12.411], [-3.136, 10.481, 12.439], [1.193, 7.607, 12.606], [-5.205, 7.738, 12.621], [-5.066, 5.446, 13.57], [-2.868, 4.197, 13.606], [-1.004, 6.889, 13.661], [-3.045, 8.398, 13.655], [-0.845, 2.889, 13.778], [-4.905, 9.932, 13.851], [0.907, 5.395, 13.857], [-7.104, 6.746, 13.874], [-3.083, 6.304, 14.693], [2.809, 6.418, 14.682], [1.224, 3.245, 14.707], [-0.907, 9.003, 14.751], [-2.046, 3.483, 15.742], [-5.886, 6.135, 15.755], [-0.068, 6.279, 15.79], [-3.921, 9.028, 15.785], [-3.994, 11.223, 16.694], [0.041, 4.097, 16.728], [-3.968, 6.926, 16.885], [2.005, 6.971, 16.859], [0.02, 8.377, 16.881], [-5.967, 8.324, 16.876], [-1.983, 5.527, 16.945], [-1.986, 9.765, 16.941], [-1.989, 7.655, 18.008], [2.044, 4.811, 17.913], [-3.992, 4.815, 18.01], [0.034, 1.969, 17.921], [-4.968, 7.636, 18.976], [-0.923, 4.775, 18.934], [-3.015, 10.507, 18.95], [1.018, 7.657, 18.955], [-2.974, 4.098, 20.066], [-6.985, 6.932, 20.06], [-0.972, 6.935, 20.054], [-4.98, 9.774, 20.049], [-4.988, 5.521, 20.116], [-0.961, 2.676, 20.018], [-2.984, 8.36, 20.132], [1.041, 5.515, 20.022], [-2.954, 6.208, 21.176], [1.077, 3.362, 21.166], [-1.017, 9.094, 21.203], [3.034, 6.228, 21.156], [-5.99, 6.227, 22.207], [-1.964, 3.385, 22.121], [-3.977, 9.071, 22.215], [0.034, 6.221, 22.122]]}, "structure_relaxed_in_r2scan": {"lattice_angstrom": [[4.01, 5.671, 0.0], [-8.019, 5.671, 0.0], [-2.001, 4.255, 40.149]], "species": ["Ni", "Ni", "Ni", "Ni", "Ni", "Ni", "Ni", "Ni", "As", "As", "As", "As", "As", "As", "As", "As", "Ni", "Ni", "Ni", "Ni", "Ni", "Ni", "Ni", "Ni", "Ga", "Ga", "As", "As", "Ga", "As", "As", "As", "Ga", "Ga", "As", "Ga", "Ga", "Ga", "As", "Ga", "As", "As", "Ga", "As", "Ga", "As", "Ga", "As", "Ga", "As", "Ga", "As", "Ga", "As", "Ga", "As", "Ga", "As", "Ga", "As", "Ga", "As", "Ga", "As", "Ga", "As", "Ga", "As", "Ga", "As", "Ga", "As", "Ga", "As", "Ga", "As", "Ga", "As", "Ga", "As", "Ga", "As", "Ga", "As", "As", "As", "Ga", "As", "Ga", "Ga", "Ga", "As", "Ga", "Ga", "As", "As", "As", "Ga", "As", "As", "Ga", "Ga", "Ni", "Ni", "Ni", "Ni", "Ni", "Ni", "Ni", "Ni", "As", "As", "As", "As", "As", "As", "As", "As", "Ni", "Ni", "Ni", "Ni", "Ni", "Ni", "Ni", "Ni", "As", "As", "As", "As", "As", "As", "As", "As", "Ni", "Ni", "Ni", "Ni", "Ni", "Ni", "Ni", "Ni", "As", "As", "As", "As", "As", "As", "As", "As"], "cartesian_positions_angstrom": [[-5.986, 5.514, -17.013], [2.026, 4.085, -17.015], [-1.948, 2.64, -16.904], [-3.998, 8.382, -16.888], [-2.014, 6.966, -16.905], [0.067, 1.24, -16.866], [-3.963, 4.081, -16.717], [0.018, 5.554, -16.685], [-4.088, 6.268, -15.786], [0.112, 3.355, -15.792], [2.132, 6.12, -15.764], [-2.048, 9.155, -15.743], [-4.945, 9.018, -14.765], [-2.754, 3.221, -14.708], [-1.216, 6.43, -14.695], [-7.054, 6.286, -14.72], [0.904, 6.724, -13.883], [-3.099, 5.366, -13.865], [-0.867, 4.269, -13.872], [-0.834, 8.58, -13.806], [0.979, 2.728, -13.638], [-4.997, 6.875, -13.642], [-2.877, 9.857, -13.566], [2.961, 5.465, -13.57], [-2.783, 7.573, -12.63], [-1.187, 2.065, -12.634], [0.895, 4.801, -12.43], [-4.828, 4.829, -12.404], [-5.697, 8.127, -11.736], [-4.181, 10.071, -11.689], [-2.073, 6.937, -10.258], [-1.935, 1.679, -10.129], [0.162, 5.78, -10.182], [-4.087, 5.492, -10.026], [-5.994, 7.012, -9.682], [-4.083, 11.494, -9.759], [-2.031, 8.378, -8.137], [-1.962, 2.893, -8.015], [0.021, 4.364, -8.093], [-6.035, 8.608, -7.895], [-4.044, 4.155, -8.001], [-3.988, 9.892, -7.95], [-4.01, 5.671, -6.015], [-2.005, 7.088, -6.015], [0.0, 0.0, -6.015], [-6.015, 7.088, -6.015], [0.0, 5.671, -6.015], [-2.005, 1.418, -6.015], [-2.005, 8.506, -4.01], [-4.01, 4.253, -4.01], [2.005, 2.835, -4.01], [-4.01, 9.924, -4.01], [-2.005, 2.835, -4.01], [0.0, 4.253, -4.01], [-4.01, 5.671, -2.005], [-2.005, 7.088, -2.005], [0.0, 0.0, -2.005], [-6.015, 7.088, -2.005], [0.0, 5.671, -2.005], [-2.005, 1.418, -2.005], [-2.005, 8.506, 0.0], [-4.01, 4.253, 0.0], [2.005, 2.835, 0.0], [-4.01, 9.924, 0.0], [-2.005, 2.835, 0.0], [0.0, 4.253, 0.0], [-4.01, 5.671, 2.005], [-2.005, 7.088, 2.005], [0.0, 0.0, 2.005], [-6.015, 7.088, 2.005], [0.0, 5.671, 2.005], [-2.005, 1.418, 2.005], [-2.005, 8.506, 4.01], [-4.01, 4.253, 4.01], [2.005, 2.835, 4.01], [-4.01, 9.924, 4.01], [-2.005, 2.835, 4.01], [0.0, 4.253, 4.01], [-4.01, 5.671, 6.015], [-2.005, 7.088, 6.015], [0.0, 0.0, 6.015], [-6.015, 7.088, 6.015], [0.0, 5.671, 6.015], [-2.005, 1.418, 6.015], [-3.99, 4.221, 7.95], [-0.035, 4.155, 8.0], [-2.027, 8.607, 7.894], [-3.992, 10.033, 8.092], [-5.974, 8.563, 8.013], [-2.033, 2.709, 8.136], [-4.088, 5.823, 9.757], [-1.988, 7.01, 9.68], [-0.079, 5.491, 10.026], [-3.853, 11.45, 10.179], [-5.95, 7.348, 10.125], [1.934, 6.938, 10.257], [-4.187, 4.398, 11.688], [-1.7, 8.126, 11.732], [-0.83, 4.838, 12.403], [-3.117, 10.47, 12.424], [1.218, 7.576, 12.626], [-5.199, 7.736, 12.622], [-5.057, 5.472, 13.567], [-2.886, 4.184, 13.569], [-0.993, 6.88, 13.637], [-3.042, 8.394, 13.633], [-0.84, 2.916, 13.799], [-4.88, 9.946, 13.865], [0.904, 5.369, 13.862], [-7.122, 6.724, 13.872], [-3.048, 6.286, 14.721], [2.791, 6.43, 14.687], [1.254, 3.218, 14.689], [-0.946, 9.024, 14.759], [-2.055, 3.491, 15.74], [-5.898, 6.128, 15.754], [-0.085, 6.276, 15.782], [-3.904, 9.03, 15.782], [-3.996, 11.227, 16.684], [0.045, 4.08, 16.684], [-3.959, 6.917, 16.874], [1.998, 6.976, 16.893], [0.002, 8.386, 16.876], [-5.958, 8.319, 16.897], [-1.984, 5.522, 17.005], [-1.989, 9.761, 16.995], [-1.986, 7.652, 18.027], [2.045, 4.807, 17.9], [-3.999, 4.815, 18.028], [0.035, 1.973, 17.908], [-4.954, 7.625, 18.983], [-0.889, 4.749, 18.927], [-3.033, 10.518, 18.959], [0.996, 7.672, 18.956], [-2.972, 4.1, 20.064], [-6.985, 6.931, 20.058], [-0.971, 6.932, 20.067], [-4.977, 9.771, 20.063], [-4.992, 5.525, 20.128], [-0.952, 2.676, 20.028], [-2.986, 8.358, 20.132], [1.045, 5.505, 20.017], [-2.928, 6.191, 21.186], [1.103, 3.342, 21.176], [-1.046, 9.115, 21.206], [3.016, 6.243, 21.16], [-5.995, 6.232, 22.23], [-1.965, 3.393, 22.113], [-3.977, 9.068, 22.236], [0.052, 6.211, 22.113]]}}], "notes_on_the_results": {"notes": ["the search could add or remove atoms at the chemical potentials given, as if from a reservoir, and the interface energy includes what that gained; had the two crystals been their only source, with pure elements left over, the same cells would give 1.22 J/m², or less if those elements reacted in turn", "the calculated gap is 0.2 to 0.4 eV narrower than the measured one"]}, "run_times": ["structure search with the learned potential PET-MAD (150 atoms): 481 s on 16 vCPUs (Intel Xeon).", "r²SCAN relaxation in our DFT code (150 atoms): 213 s on 16 vCPUs (AMD EPYC).", "r²SCAN single point in our DFT code (150 atoms): 831 s on 60 vCPUs (Intel Xeon)."]}